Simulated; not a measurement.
{"formula": "Ba3Zn4Ga4", "space_group": "Immm", "property": "plasma frequency and Fermi velocity", "method": {"name": "r²SCAN", "program": "The DFT code and BoltzTraP2 26.3.1", "known_error": "In our tests on 28 metals, its plasma frequencies missed the measured ones by 13% in the median and were mostly too high, most of all in the magnets Fe and FeSn, at 1.7 and 2.6 times the measured."}, "notes": ["BoltzTraP2 interpolated the bands from 927 irreducible k-points. The sums over the Fermi surface are at 300 K, without spin–orbit coupling. The plasma frequency is Drude's, unscreened. All electrons are taken to have one mean free path λ, which isn't calculated. Correlations that make electrons heavier are left out."], "values": {"plasma_frequency_eV": 3.48, "rms_fermi_velocity_1e5_m_per_s": 4.28, "resistivity_times_mean_free_path_1e-16_ohm_m2": 18.3, "lowest_plasma_frequency_eV": 3.09, "highest_plasma_frequency_eV": 3.86, "resistivity_times_mean_free_path_along_best_axis_1e-16_ohm_m2": 14.6, "resistivity_times_mean_free_path_along_worst_axis_1e-16_ohm_m2": 28.0}, "structure": {"cell": {"a": 4.546, "b": 4.69, "c": 26.3}, "sites": [["Ba", "2a", 0, 0, 0], ["Ba", "4j", 0.5, 0, 0.1518], ["Zn", "4i", 0, 0, 0.25], ["Zn", "4j", 0.5, 0, 0.4008], ["Ga", "4i", 0, 0, 0.451], ["Ga", "4j", 0.5, 0, 0.3004]], "relaxed_in": "r²SCAN", "starting_structure": "a calculated one from the Alexandria database"}, "ground_state": {"method": "r²SCAN", "program": "dft", "energy_above_hull_meV_per_atom": 62, "magnetic_order": "none"}, "notes_on_the_results": {"notes": ["The plasma frequency is 3.86 eV along a, 3.43 along b and 3.09 along c, with a root mean square of 3.48. On their own k-mesh, these sums have 0.64 states per eV and atom at the Fermi level.", "The resistivity times λ is 14.6 × 10⁻¹⁶ Ω m² along a, 16.8 along b and 28.0 along c, with a harmonic mean of 18.3."]}, "run_times": {"this_property": ["r²SCAN single point with band energies, 7 runs (11 atoms, 200 k-points): from 8 s (bands at 66 k-points) to 34 s (bands at 927 k-points) on 16 vCPUs (AMD EPYC), summing to 2.5 min.", "BoltzTraP2, band interpolation and Boltzmann transport, 4 runs (11 atoms, 8 bands): from 3 s (66 irreducible k-points) to 7 s (927 irreducible k-points) on 4 vCPUs (Intel Xeon), summing to 21 s.", "Together these used 41 vCPU-minutes."]}}